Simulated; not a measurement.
{"material": "amorphous SiO₂/largely crystalline HfO₂ with an oxide layer of Be", "family": "dipole layers between amorphous silica and largely crystalline hafnia", "design": {"dopant": "Be", "codopant": null, "share": 50}, "added_cations_1e14_per_cm2": {"Be": 7.26}, "method": "Learned potentials made this structure. NEP89 quenched the two films, and PET-MAD relaxed them, and then, with every mass set to 25 u, melted the middle of the stack at 5000 K, held it at 3200 K for 4.5 ps, cooled it to 1400 K in 9 ps and then to 100 K, and relaxed it. r²SCAN at 500 eV (PAW, Γ point, dipole correction) then relaxed it for up to 12 steps, towards 0.12 eV/Å. Atoms tagged 0 stayed where the potentials put them, and those tagged 2 moved as one body. The undoped stacks' and crystalline oxides' values were calculated beforehand in the DFT code, with the same PAW files. A threshold shift is the vacuum step of a blank, which is the same stack with a layer of HfO₂, less this stack's.", "check_against_measurements": "This method missed its check: for six elements, differences between mean shifts were 0.32 V off, where 0.25 was allowed and predicting no change gives 0.44. That supports a large change's direction, and not its size. The other quantities are unchecked. No measured shift was compared for Be.", "limits": "There is no silicon channel, gate metal or fixed charge, and the layer was put at the interface by hand. The potentials have no explicit long-range electrostatics. PET-MAD's energies favour large dipoles more than r²SCAN's do, so it probably exaggerates differences between layers. The slab's free faces can set its gap. The melt's height is fixed by an assumed volume for each oxide, which the added thickness mostly repeats.", "note": "This is one small glass. Its step scatters from glass to glass by 0.6 to 1.2 V, depending on the layer, so only the mean of many is a prediction. A state's shares are as the DFT code divides it among the atoms, and another division would give other shares.", "zero_of_the_shifts": "The blank only adds HfO₂ to HfO₂, which should shift nothing, yet its vacuum step lies 0.26 ± 0.05 V from that of the stack with no layer, for an unknown cause. So the zero of these shifts is unsure by about that much, and those from the blank were mostly more negative than the measured ones.", "threshold_shift_of_all_cells_V": {"mean": 0.151, "standard_error": 0.078, "cells": 127, "mean_from_the_stack_with_no_layer": 0.411}, "r2SCAN": {"vacuum_step_hafnia_less_silica_eV": -1.268, "slab_gap_eV": 4.048, "highest_filled_state_shares": {"O": 0.94, "Si": 0.04, "Hf": 0.0, "Be": 0.02}, "lowest_empty_state_shares": {"O": 0.39, "Si": 0.01, "Hf": 0.6, "Be": 0.0}, "threshold_shift_V": 0.814, "largest_force_left_eV_per_angstrom": 0.05, "dopants": {"Be": {"effective_coordination_number": 3.45, "oxygen_bond_angstrom": 1.614, "share_of_its_oxygens_on_Si": 0.62, "share_of_its_oxygens_on_Hf": 0.62}}, "Si_O_Si_bridges": 38, "oxygens_on_one_Si": 21, "O_O_bonds": 0}, "structure_from_the_learned_potentials": {"cell_angstrom": [10.5, 10.5, 28.0], "elements": "O O Si Si Si O O O Si O O Si O O Si O Si O Si Si O O O O O Si O Si O O O O Si O Si Si O O Si O O O O Si O O O O O O Si O O Si O O O O O O Si O Si O Si Si O O O Si Si O O O O O O O Hf O O Hf O Hf O Hf Hf O Hf O Hf Hf O O Hf O O O Hf O O O O O O Hf O O Hf O O Hf O O Hf O Hf O Hf O Hf Hf Hf O Hf O Hf O O O Hf O O O O O O O O O Hf O O Hf O O Be Be Be Be O Be Be Be O Be O O O O", "tags": "1110001110011001101110100001111000000010001001111010111100111110101110002211112111212211122112112221222112211121111121111221221112121211221111121111111111111111", "positions_angstrom": [[5.127, 8.719, 10.848], [9.524, 0.193, 11.059], [0.599, 6.858, 11.131], [5.177, 0.056, 6.976], [10.236, 8.836, 7.362], [8.065, 0.122, 8.675], [8.432, 0.567, 15.731], [0.967, 1.554, 10.249], [4.843, 2.283, 11.051], [1.141, 4.42, 7.755], [4.697, 5.555, 5.795], [9.016, 3.558, 13.196], [7.687, 4.375, 12.75], [2.021, 5.082, 5.391], [1.091, 3.98, 6.189], [0.634, 8.488, 11.586], [10.368, 9.79, 12.236], [6.965, 6.523, 6.939], [8.96, 9.857, 9.763], [4.791, 4.83, 9.543], [1.17, 6.432, 9.617], [5.476, 10.496, 8.539], [7.902, 6.626, 9.31], [4.266, 1.364, 6.577], [8.49, 2.088, 6.946], [3.159, 6.142, 5.921], [2.283, 10.496, 5.605], [4.862, 10.113, 10.046], [1.422, 5.923, 12.153], [10.151, 2.832, 12.31], [5.039, 6.342, 9.98], [9.384, 10.019, 6.566], [2.674, 8.983, 6.119], [4.204, 9.258, 6.696], [2.622, 1.268, 6.589], [8.585, 3.684, 6.602], [8.774, 4.814, 7.783], [2.877, 6.382, 7.508], [2.377, 1.118, 9.74], [6.706, 0.15, 6.37], [2.934, 7.616, 5.237], [1.292, 8.655, 6.95], [4.776, 2.458, 12.682], [8.154, 0.487, 7.097], [1.854, 2.555, 6.01], [8.135, 8.767, 10.588], [3.176, 4.661, 9.439], [0.742, 0.572, 12.672], [5.446, 3.708, 10.542], [9.471, 7.399, 7.169], [3.957, 9.841, 14.837], [7.084, 4.106, 6.012], [6.82, 6.922, 11.768], [8.679, 1.355, 17.477], [5.582, 0.86, 10.856], [4.25, 6.426, 12.434], [10.009, 3.853, 5.756], [5.543, 4.683, 8.159], [1.808, 1.751, 18.934], [9.505, 6.542, 11.301], [8.093, 7.163, 10.806], [2.236, 5.842, 14.871], [9.447, 8.648, 14.769], [2.164, 1.002, 8.149], [5.246, 7.15, 11.359], [2.068, 5.464, 8.572], [8.138, 2.372, 13.894], [3.231, 10.246, 10.082], [5.466, 9.35, 14.497], [8.352, 6.4, 7.801], [6.032, 5.204, 6.685], [10.206, 9.215, 8.942], [9.48, 3.396, 21.118], [1.974, 10.256, 20.5], [4.406, 0.089, 16.288], [5.753, 3.897, 17.925], [6.752, 6.463, 17.698], [6.554, 4.529, 15.588], [3.417, 8.656, 20.948], [8.153, 8.63, 15.849], [4.46, 1.123, 18.946], [8.137, 7.912, 17.789], [10.058, 8.74, 22.763], [6.07, 3.809, 19.941], [2.005, 1.661, 22.424], [3.186, 1.62, 20.762], [6.493, 10.246, 15.996], [5.021, 5.773, 19.888], [3.24, 1.18, 17.452], [4.234, 3.438, 20.914], [8.791, 1.477, 20.914], [0.503, 10.456, 18.806], [6.041, 8.92, 17.668], [6.915, 4.812, 21.659], [6.201, 10.44, 19.723], [0.213, 9.472, 15.418], [9.871, 7.09, 20.877], [7.317, 7.803, 22.689], [6.042, 6.676, 21.738], [2.597, 5.256, 18.79], [9.985, 10.231, 20.623], [1.609, 3.612, 20.625], [2.086, 8.708, 22.578], [6.807, 1.987, 20.301], [2.909, 8.635, 15.277], [0.731, 6.982, 22.338], [1.828, 6.872, 20.639], [3.308, 0.526, 13.989], [4.989, 7.309, 18.435], [0.023, 5.253, 19.132], [1.997, 5.087, 22.647], [2.881, 5.045, 13.162], [0.506, 4.024, 16.681], [3.11, 3.145, 17.004], [7.719, 4.701, 17.25], [4.397, 4.266, 14.439], [8.824, 5.3, 20.879], [7.925, 4.36, 19.217], [1.342, 3.783, 18.499], [3.415, 2.231, 10.334], [1.057, 6.933, 18.766], [3.128, 5.233, 20.939], [0.617, 3.444, 22.319], [9.188, 6.164, 16.963], [8.487, 8.599, 21.284], [10.0, 1.479, 22.606], [4.527, 4.511, 16.421], [6.238, 1.775, 15.253], [4.112, 6.468, 16.73], [7.484, 10.393, 21.282], [0.24, 5.817, 15.57], [10.021, 5.27, 22.659], [7.177, 0.776, 17.86], [5.501, 8.448, 20.501], [7.58, 6.89, 20.292], [1.95, 10.062, 17.38], [4.046, 6.823, 22.0], [4.412, 0.08, 21.186], [9.366, 1.625, 19.016], [10.322, 8.508, 18.451], [6.255, 3.403, 13.891], [3.189, 8.069, 19.002], [0.289, 1.833, 14.926], [0.792, 10.329, 22.212], [9.897, 7.155, 14.448], [8.582, 2.815, 16.639], [3.389, 1.93, 13.402], [10.22, 0.529, 15.582], [0.043, 1.547, 11.408], [0.873, 2.033, 13.459], [2.243, 2.981, 13.277], [10.307, 3.122, 15.597], [7.826, 1.908, 15.286], [1.576, 8.997, 16.198], [9.223, 9.38, 13.334], [2.848, 7.063, 15.842], [7.939, 9.201, 19.27], [10.196, 0.727, 17.146], [1.435, 7.239, 16.734], [9.834, 4.273, 14.482]]}, "structure_after_r2SCAN": {"cell_angstrom": [10.5, 10.5, 28.0], "elements": "O O Si Si Si O O O Si O O Si O O Si O Si O Si Si O O O O O Si O Si O O O O Si O Si Si O O Si O O O O Si O O O O O O Si O O Si O O O O O O Si O Si O Si Si O O O Si Si O O O O O O O Hf O O Hf O Hf O Hf Hf O Hf O Hf Hf O O Hf O O O Hf O O O O O O Hf O O Hf O O Hf O O Hf O Hf O Hf O Hf Hf Hf O Hf O Hf O O O Hf O O O O O O O O O Hf O O Hf O O Be Be Be Be O Be Be Be O Be O O O O", "tags": "1110001110011001101110100001111000000010001001111010111100111110101110002211112111212211122112112221222112211121111121111221221112121211221111121111111111111111", "positions_angstrom": [[5.212, 8.812, 10.861], [9.657, 0.279, 11.022], [0.705, 6.932, 11.142], [5.177, 0.056, 6.976], [10.236, 8.836, 7.362], [8.065, 0.122, 8.675], [8.72, 0.776, 15.715], [1.072, 1.73, 10.221], [4.964, 2.383, 11.041], [1.141, 4.42, 7.755], [4.697, 5.555, 5.795], [9.278, 3.744, 13.198], [7.939, 4.534, 12.726], [2.021, 5.082, 5.391], [1.091, 3.98, 6.189], [0.764, 8.574, 11.562], [10.538, 9.907, 12.194], [6.965, 6.523, 6.939], [9.008, 9.917, 9.775], [4.812, 4.918, 9.54], [1.211, 6.452, 9.623], [5.476, 10.496, 8.539], [7.975, 6.689, 9.317], [4.266, 1.364, 6.577], [8.49, 2.088, 6.946], [3.159, 6.142, 5.921], [2.283, 10.496, 5.605], [4.915, 10.196, 10.064], [1.544, 6.024, 12.185], [10.382, 2.98, 12.31], [5.071, 6.445, 9.928], [9.384, 10.019, 6.566], [2.674, 8.983, 6.119], [4.204, 9.258, 6.696], [2.622, 1.268, 6.589], [8.585, 3.684, 6.602], [8.774, 4.814, 7.783], [2.877, 6.382, 7.508], [2.46, 1.215, 9.729], [6.706, 0.15, 6.37], [2.934, 7.616, 5.237], [1.292, 8.655, 6.95], [4.996, 2.568, 12.676], [8.154, 0.487, 7.097], [1.854, 2.555, 6.01], [8.213, 8.839, 10.646], [3.201, 4.711, 9.457], [0.917, 0.697, 12.617], [5.51, 3.842, 10.562], [9.471, 7.399, 7.169], [4.263, 10.032, 14.856], [7.084, 4.106, 6.012], [6.897, 6.961, 11.734], [8.991, 1.583, 17.479], [5.682, 0.95, 10.823], [4.372, 6.528, 12.405], [10.009, 3.853, 5.756], [5.543, 4.683, 8.159], [2.15, 1.99, 18.918], [9.606, 6.634, 11.319], [8.191, 7.229, 10.81], [2.519, 6.032, 14.874], [9.733, 8.826, 14.775], [2.164, 1.002, 8.149], [5.344, 7.237, 11.309], [2.068, 5.464, 8.572], [8.403, 2.57, 13.91], [3.286, 10.34, 10.134], [5.775, 9.549, 14.508], [8.352, 6.4, 7.801], [6.032, 5.204, 6.685], [10.206, 9.215, 8.942], [9.867, 3.66, 21.105], [2.361, 10.521, 20.486], [4.723, 0.279, 16.3], [6.088, 4.164, 17.921], [7.084, 6.697, 17.674], [6.838, 4.733, 15.551], [3.804, 8.921, 20.934], [8.474, 8.826, 15.883], [4.813, 1.375, 18.936], [8.493, 8.123, 17.839], [10.446, 9.005, 22.749], [6.453, 4.07, 19.932], [2.392, 1.926, 22.411], [3.573, 1.885, 20.748], [6.818, 10.436, 15.996], [5.402, 6.041, 19.886], [3.587, 1.41, 17.449], [4.621, 3.703, 20.9], [9.178, 1.742, 20.9], [0.85, 10.695, 18.781], [6.392, 9.153, 17.681], [7.302, 5.077, 21.645], [6.57, 10.698, 19.728], [0.506, 9.662, 15.397], [10.258, 7.355, 20.864], [7.704, 8.068, 22.676], [6.429, 6.941, 21.724], [2.972, 5.507, 18.764], [10.372, 10.496, 20.609], [1.996, 3.877, 20.611], [2.473, 8.973, 22.564], [7.189, 2.257, 20.301], [3.22, 8.822, 15.278], [1.118, 7.247, 22.324], [2.215, 7.137, 20.626], [3.566, 0.702, 14.03], [5.332, 7.542, 18.395], [0.407, 5.5, 19.131], [2.384, 5.352, 22.634], [3.059, 5.177, 13.164], [0.821, 4.208, 16.679], [3.461, 3.377, 17.018], [8.023, 4.931, 17.221], [4.643, 4.422, 14.418], [9.211, 5.565, 20.866], [8.292, 4.638, 19.19], [1.714, 4.023, 18.484], [3.545, 2.304, 10.3], [1.436, 7.173, 18.764], [3.515, 5.498, 20.925], [1.004, 3.709, 22.305], [9.521, 6.374, 16.983], [8.874, 8.864, 21.271], [10.388, 1.744, 22.593], [4.855, 4.741, 16.383], [6.513, 1.986, 15.268], [4.441, 6.698, 16.699], [7.871, 10.658, 21.269], [0.538, 6.011, 15.583], [10.408, 5.535, 22.646], [7.493, 1.021, 17.863], [5.888, 8.713, 20.487], [7.971, 7.171, 20.247], [2.273, 10.299, 17.344], [4.434, 7.088, 21.986], [4.799, 0.345, 21.172], [9.712, 1.9, 18.994], [10.687, 8.734, 18.459], [6.505, 3.567, 13.871], [3.561, 8.333, 18.993], [0.562, 2.011, 14.916], [1.18, 10.594, 22.199], [10.173, 7.328, 14.46], [8.876, 3.027, 16.621], [3.634, 2.094, 13.424], [10.493, 0.712, 15.567], [0.203, 1.686, 11.413], [1.104, 2.171, 13.434], [2.468, 3.113, 13.269], [10.613, 3.321, 15.576], [8.101, 2.129, 15.31], [1.881, 9.211, 16.182], [9.435, 9.533, 13.346], [3.149, 7.258, 15.832], [8.323, 9.483, 19.255], [10.476, 0.9, 17.138], [1.754, 7.451, 16.724], [10.124, 4.464, 14.472]]}, "run_times": ["melt and quench of 2 cells with the learned potential PET-MAD, 64 runs (160 atoms): 2,552 to 5,423 s each on 4 vCPUs (AMD EPYC, Intel Xeon).", "r²SCAN relaxation, 127 runs (160 atoms): 100 to 763 s each on 16 vCPUs (AMD EPYC, Intel Xeon).", "HSE06 single point, 4 runs (160 atoms): 381 to 795 s each on 16 vCPUs (AMD EPYC, Intel Xeon)."]}